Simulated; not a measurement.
{"formula": "RuP2", "space_group": "Pnnm", "property": "the band gap in LAK, TASK, mTASK or HLE17, semilocal stand-ins for a hybrid", "method": {"name": "a meta-GGA made for gaps, starting from the crystal as relaxed in r²SCAN", "program": "VASP 6.6.1", "settings": {"functional": "HLE17"}, "run_in": "HLE17", "in_general": "Each meta-GGA is self-consistent on the ground state's structure and magnetic order, without spin–orbit coupling. In our tests against measured gaps, mean errors for s–p semiconductors and wide-gap insulators were: TASK +0.1 and −0.5 eV, mTASK +0.4 and +0.5, LAK −0.2 and −2.4, HLE17 −0.3 and −1.7, and r²SCAN −0.6 and −2.5. All were low for oxides with empty d shells, and TASK averaged −0.7 in oxides and fluorides. VASP gives the levels, and our own scripts find the band edges. Any check in GPAW calls Libxc through a wrapper of our own for LAK and HLE17, and makes some of its PAW files afresh.", "caveats": ["HLE17's authors scaled its exchange and correlation empirically, partly to match semiconductors' measured band gaps, and this crystal may have been among those used."]}, "values": {"band_gap_in_HLE17_in_eV": 0.43, "excess_of_the_least_direct_gap_over_the_band_gap_in_HLE17_in_eV": 0.58}, "structure": {"cell": {"a": 5.116, "b": 5.902, "c": 2.896}, "sites": [["Ru", "2a", 0, 0, 0], ["P", "4g", 0.1628, 0.3736, 0]], "relaxed_in": "r²SCAN", "starting_structure": "a measured one from the Crystallography Open Database"}, "notes_on_the_results": {"notes": ["Band gap in HLE17, by VASP, on the structure that r²SCAN gave: 0.43 eV, indirect, from a point near k = (0.5, 0.5, 0.14) to a point near k = (0, 0, 0.23). The least direct gap is 1.01 eV, at a point near k = (0, 0.25, 0.25). Here k is in the reciprocal axes of the conventional cell.", "Band gap in r²SCAN itself, by our DFT code in the ground state: 0.62 eV, indirect, from a point near k = (0.49, 0.5, 0.14) to a point near k = (0, 0, 0.22)."]}, "run_times": {"this_calculation": ["VASP, HLE17 ground state and band-edge search (6 atoms, 216 k-points): 3.3 min on 16 vCPUs (AMD EPYC)."]}}